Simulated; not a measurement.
{"formula": "Pu3Al", "space_group": "Pm-3m", "property": "magnetic ground state among collinear orders", "method": {"name": "r²SCAN", "program": "dft", "known_error": "On compounds of Ce, Yb and the actinides in our tests, it told rightly whether a magnet has a net moment or is an antiferromagnet in 29 of 41, and gave moments to 30 of 43 that have no magnetic order."}, "notes": ["The moments are spins alone, and a site's is that within a sphere whose radius is about 0.4 of its atom's shortest bond.", "The values with spin–orbit coupling rest on a further run, with no atom moved and the spins started along c. All the others leave it out.", "The polarisation is averaged over about 0.1 eV.", "A partly filled 5f shell has several states in r²SCAN, and a calculation can end in one that is up to 0.1 eV per atom above the lowest, with another gap and another ranking of the magnetic orders. In our tests, r²SCAN's volumes for metals with moments on plutonium ran from 6% too small to 10% too large.", "The moments on plutonium are the spins alone, without the orbital moment, which opposes the spin and is usually as large or larger. The real moments on plutonium, and their order, may be quite different, and in many such metals they vanish. With five 5f electrons plutonium's real moment is about 1 μB at most, and with six it is zero, so a larger spin here doesn't mean a larger real moment.", "The fillings of the 5f orbitals in these states weren't compared, so some of the difference between them may not be a coupling of the spins.", "DFT can miss strong correlation in the 5f bands of plutonium, so the real states at the Fermi level may be quite different.", "r²SCAN can give a metal moments that are too large, or that the real one lacks, and can choose the wrong order."], "caution": "Some of these results are doubtful; see the notes after them.", "values": {"magnetic_order": "ferromagnetic", "kind_of_order_is_decided_in_this_method": true, "net_moment_μB_per_formula_unit": 17.55, "magnetisation_T": 2.04, "site_moments_μB": {"Pu": 5.37, "Al": -0.17}, "spin_polarisation_at_fermi_level_percent": 9, "with_spin_orbit": {"sizes_of_spin_moments_μB": {"Pu": 5.16, "Al": 0.16}, "net_spin_moment_μB_per_formula_unit": 16.94}, "without_it_on_the_same_k_points": {"sizes_of_spin_moments_μB": {"Pu": 5.38, "Al": 0.18}, "net_spin_moment_μB_per_formula_unit": 17.56}, "list_of_orders": [{"order": "parallel spins", "energy_meV_per_magnetic_atom": 0}, {"order": "spins opposed in 1/4 of the Pu–Pu pairs at 3.29 Å and half at 4.65 Å", "energy_meV_per_magnetic_atom": 76}, {"order": "spins opposed in 1/3 of the Pu–Pu pairs at 3.29 Å and 1/3 at 4.65 Å", "energy_meV_per_magnetic_atom": 115}, {"order": "spins opposed in half of the Pu–Pu pairs at 3.29 Å and all at 4.65 Å", "energy_meV_per_magnetic_atom": 182}]}, "structure": {"cell": {"a": 4.645}, "sites": [["Pu", "3c", 0, 0.5, 0.5], ["Al", "1a", 0, 0, 0]], "relaxed_in": "r²SCAN", "starting_structure": "a calculated one from the Open Quantum Materials Database"}, "ground_state": {"method": "r²SCAN", "program": "dft", "energy_above_hull_meV_per_atom": 0}, "notes_on_the_results": {"notes": ["By their coarse meshes of k-points, the list's energies can be several meV off.", "This is the lowest state found from six collinear starts. The list's distances and energies, per Pu, are from rougher runs with fewer k-points, on the structure relaxed from parallel spins. With the two compared states relaxed and with the full k-points, the best other state of short period lies 104 meV per Pu higher. An order that turns over less often, as with two layers up and two down, lies closer to parallel spins, at +66 meV per Pu with the full k-points, but isn't counted as the best other state. The list leaves out further states, from +264 up.", "Spin–orbit coupling takes the ground state's density of states at the Fermi level from 0.66 to 1.03 per eV per atom. So large a change may come from a sharp peak, and is then unreliable."]}}